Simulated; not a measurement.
{"formula": "RuIrF6", "space_group": "P312", "property": "lattice thermal conductivity", "of": {"temperature_K": 600}, "method": {"name": "the phonons' Boltzmann equation with three-phonon, four-phonon and isotope scattering but none by spins, and wave-like tunnelling between branches, on forces from r²SCAN", "program": "The DFT code, phono3py 4.13 and FourPhonon 1.3, with our own scripts for the force constants", "known_error": "In our test of r²SCAN near 300 K on 7 crystals with such strongly damped phonons, it was typically a factor of 1.4 from the measured value, and mostly too low. None of those was a metal or a magnet, or held hydrogen."}, "notes": ["The crystal is taken as perfectly ordered, and any mixing of its elements on one kind of site, as in a solid solution, would usually lower the conductivity, and greatly if their masses differ widely.", "The conductivity is a mean over directions, for the perfect lattice as it is at 0 K, whether or not that survives to this temperature.", "The force constants were fitted to the forces in 84 randomly displaced supercells, with Born charges found by perturbation theory with PBEsol+U, on the crystal as relaxed in that, with a U of 3.5 eV on Ru.", "The forces are those of the antiferromagnetic state that was calculated, at 0 K. Heat that the spins carry is left out, and so is their scattering of phonons. That scattering would lower the lattice's part, above all where the spins are disordered. In our test at 300 K, MnF₂, MnO and MnTe, and NiO and Fe₂O₃ with a U, came out at 0.7 to 1.4 times their measured conductivities, but Cr₂O₃ at 3.4 times.", "The strongest bonds set the cubic forces' share, which says little of a loosely held atom.", "The carriers' medians are weighted by the heat that each mode carries, and that of the free path needn't be the product of the other two. These medians follow whichever modes still carry the heat, so more scattering can raise them.", "Branches are counted from the lowest at each wavevector.", "The phonons' mesh has 1,331 wavevectors, and a listed mode's share of the heat is that of all its equivalent wavevectors together. The modes nearest Γ also stand for the longer waves that the mesh misses, so their shares, and those of the lowest frequencies, depend on the mesh. The four-phonon rates are sampled at random, so the lifetime and share of a mode that is scattered mostly that way can be far off.", "Tunnelling between branches is in the conductivity, and is left out of the shares of the heat and of the medians.", "The heat capacity and the diffusivity too are the vibrations' alone.", "Wavevectors q are in the reciprocal axes of the conventional cell.", "The values leave out spin–orbit coupling.", "The remaining notes are on the crystal's structure and ground state.", "With spin–orbit coupling a gap in r²SCAN is usually too narrow, so it needn't be nearer the real one than the gap without.", "The magnetic orders were compared without spin–orbit coupling, which is strong on Ru, and can change which is lowest.", "r²SCAN can choose the wrong magnetic order, or give one to a crystal that really has none."], "caution": "Some of these results are doubtful; see the notes after them.", "values": {"conductivity_W_per_m_K": 4.5, "conductivity_by_axis_W_per_m_K": {"a": 3.9, "b": 3.9, "c": 5.7}, "isotopically_pure_conductivity_W_per_m_K": 4.5, "conductivity_in_100_nm_grains_W_per_m_K": 3.5, "conductivity_by_axis_within_one_100_nm_grain_W_per_m_K": {"a": 2.9, "b": 2.9, "c": 4.7}, "frequency_below_which_heat_is_carried_in_100_nm_grains_cm-1": {"50%": 70, "90%": 152}, "percent_of_heat_by_the_lowest_three_branches_in_100_nm_grains": 87, "lattice_thermal_diffusivity_mm2_per_s": 1.4, "isochoric_heat_capacity_MJ_per_m3_K": 3.3, "heat_carriers": {"median_free_path_nm": 19, "median_speed_km_per_s": 2.5, "median_lifetime_ps": 6.6, "percent_of_heat_capacity_that_carries_half_the_heat": 1.2}, "frequency_below_which_heat_is_carried_cm-1": {"50%": 62, "90%": 120}, "percent_of_heat_by_frequency_cm-1": {"0 to 20": 7, "20 to 40": 22, "40 to 60": 18, "60 to 80": 22, "80 to 100": 14, "100 to 120": 6, "120 to 140": 2, "140 to 160": 2, "160 to 180": 3, "over 180": 4}, "percent_of_heat_by_branch": {"1": 32, "2": 29, "3": 29, "4": 2, "5": 1, "6": 2, "7 to 24": 6}, "modes_that_carry_the_most_heat": [{"branch": 3, "at": "q = (1/11, 0, 0)", "equivalent_wavevectors": 6, "frequency_cm-1": 32, "speed_km_per_s": 4.4, "lifetime_ps": 31, "percent_of_heat": 5.2}, {"branch": 3, "at": "q = (1/11, 0, 1/11)", "equivalent_wavevectors": 12, "frequency_cm-1": 49, "speed_km_per_s": 4.7, "lifetime_ps": 12, "percent_of_heat": 4.0}, {"branch": 1, "at": "q = (1/11, 0, 0)", "equivalent_wavevectors": 6, "frequency_cm-1": 16, "speed_km_per_s": 2.2, "lifetime_ps": 84, "percent_of_heat": 3.5}, {"branch": 2, "at": "q = (1/11, 0, 1/11)", "equivalent_wavevectors": 12, "frequency_cm-1": 26, "speed_km_per_s": 2.9, "lifetime_ps": 24, "percent_of_heat": 3.0}, {"branch": 1, "at": "q = (1/11, 0, 1/11)", "equivalent_wavevectors": 12, "frequency_cm-1": 18, "speed_km_per_s": 2.0, "lifetime_ps": 46, "percent_of_heat": 2.6}, {"branch": 3, "at": "q = (0, 0, 1/11)", "equivalent_wavevectors": 2, "frequency_cm-1": 30, "speed_km_per_s": 4.5, "lifetime_ps": 35, "percent_of_heat": 2.1}, {"branch": 2, "at": "q = (1/11, 0, 0)", "equivalent_wavevectors": 6, "frequency_cm-1": 22, "speed_km_per_s": 3.0, "lifetime_ps": 27, "percent_of_heat": 2.0}, {"branch": 3, "at": "q = (2/11, 0, 1/11)", "equivalent_wavevectors": 12, "frequency_cm-1": 73, "speed_km_per_s": 4.0, "lifetime_ps": 8.1, "percent_of_heat": 1.5}], "heat_capacity_weighted_anharmonic_linewidth_percent_of_frequency": 5.5, "cubic_forces_at_classical_thermal_displacements_percent_of_harmonic": 24, "four_phonon_percent_of_heat_carrying_phonons_scattering": 21, "tunnelling_percent_of_conductivity": 9}, "structure": {"cell": {"a": 4.882, "c": 4.582}, "sites": [["Ru", "1a", 0, 0, 0], ["Ir", "1d", "1/3", "2/3", 0.5], ["F", "6l", 0.3395, 0.0098, 0.2532]], "relaxed_in": "r²SCAN", "starting_structure": "a calculated one from the Alexandria database"}, "ground_state": {"method": "r²SCAN", "program": "dft", "energy_above_hull_meV_per_atom": 34, "magnetic_order": "antiferromagnetic"}, "notes_on_the_results": {"notes": ["The conductivity would be 27% higher without four-phonon scattering, and unchanged in the relaxation-time approximation.", "Our own correction for the longest sound waves, which phono3py's mesh samples poorly, gives 10% of the conductivity.", "The grains' walls are taken to scatter every phonon. The conductivity in grains includes 0.39 W/(m K) of tunnelling, which was calculated again with the walls' scattering added to the modes' widths. The values by axis within one grain include tunnelling.", "Tunnelling isn't calculated again for the mean values without four-phonon scattering and with one isotope of each element, but is held at 0.39 W/(m K).", "By the fitted force constants, the lowest optical mode at Γ is 158 cm⁻¹, with 89% of its kinetic energy on F; and the lowest mode of the waves that double the cell, at M, is 72 cm⁻¹, moving the atoms mostly perpendicular to c, with 49% of its kinetic energy on Ir, 32% on F and 19% on Ru. A mode can be low because its atoms are heavy, so these shares needn't show which atom is held most loosely.", "At 600 K its phonons are strongly damped. Heat then also shifts their frequencies, which is left out, and can change the value by a third or more.", "A separate calculation of its harmonic spectrum, by frozen waves, found no imaginary mode at its own wavevectors.", "The remaining notes are on the crystal's structure and ground state.", "Without a U, the gap in r²SCAN of a compound with moments on an open d shell can be several times too narrow."]}, "run_times": {"this_property": ["Drawing of randomly displaced supercells: 2 s on 4 vCPUs (AMD EPYC).", "r²SCAN single point, 88 runs (spin-polarised): from 11 s (48 atoms, 2×2×2 k-mesh) to 2.8 min (80 atoms, 18 k-points) on 16 vCPUs, summing to 87 min.", "PBEsol+U single point, 5 runs (16 atoms, spin-polarised): from 9 s (32 k-points, light settings) to 46 s (256 k-points) on 4 vCPUs (Intel Xeon), summing to 1.8 min.", "PBEsol+U search for the lowest filling of the orbitals, 2 runs (16 atoms, 18 k-points, spin-polarised, light settings): 8 to 53 s each on 4 vCPUs (Intel Xeon).", "PBEsol+U relaxation (16 atoms, 75 k-points, spin-polarised, 5 steps): 54 s on 4 vCPUs (Intel Xeon).", "PBEsol+U single point with band energies, 2 runs (16 atoms, 256 k-points, spin-polarised): 12 s (bands at 26 k-points) and 15 s (bands at 55 k-points) on 16 vCPUs (Intel Xeon).", "PBEsol+U single point with band energies (16 atoms, 256 k-points, bands at 7 k-points, spin-polarised): 53 s on 4 vCPUs (Intel Xeon).", "PBEsol+U DFPT permittivity and Born charges with their ground state (16 atoms, 150 k-points, further k-points of its own for the field's response, spin-polarised): 88 s on 16 vCPUs (Intel Xeon).", "phono3py and FourPhonon, phonon Boltzmann transport with three-phonon scattering and randomly sampled four-phonon processes, after a fit of force constants to given forces (8 atoms, 1,331 three-phonon q-points): 4.6 min on 16 vCPUs (AMD EPYC).", "Together these used 25 vCPU-hours."]}}